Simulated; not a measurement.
{"formula": "NiBi3", "space_group": "Pnma", "property": "dilute substitutional solute", "of": {"solute": "La"}, "method": {"name": "r²SCAN+rVV10 supercell, relaxed in a fixed cell and corrected for its strain", "program": "dft", "known_error": "In pure non-magnetic metals, plain r²SCAN missed 22 measured heats of solution by 0.13 eV on average and up to 0.5, 32 changes of volume by 0.6 Å³ and up to 3.8, with transition metals' the worst, and 18 bindings with a vacancy by 0.07 eV and up to 0.2, and all three heats at saturation were 0.3 to 0.7 eV too high; no compound was checked."}, "notes": ["One atom of La took the place of one of Bi or Ni in a supercell of 48 atoms that repeats every 9.8 Å, and the atoms were relaxed in the fixed cell. Each of four unlike sites was calculated.", "An element's sites are numbered in the order in which the structure lists them.", "The values leave out spin–orbit coupling."], "caution": "Some of these results are doubtful; see the notes after them.", "values": {"heat_of_solution_from_its_element_eV": null, "heat_of_solution_at_saturation_eV": null, "change_of_volume_Å3_per_solute_atom": null}, "structure": {"cell": {"a": 8.84, "b": 4.139, "c": 11.42}, "sites": [["Ni", "4c", 0.0901, 0.25, 0.0176], ["Bi", "4c", 0.3061, 0.25, 0.3873], ["Bi", "4c", 0.3828, 0.25, 0.083], ["Bi", "4c", 0.4044, 0.25, 0.6736]], "relaxed_in": "r²SCAN+rVV10", "starting_structure": "a calculated one from the Materials Project"}, "ground_state": {"method": "r²SCAN+rVV10", "program": "dft", "energy_above_hull_meV_per_atom": 13, "magnetic_order": "none"}, "notes_on_the_results": {"notes": ["With the La on Bi3, a check fails. Of the 25 atoms over 5.1 Å away, it moves 1 by more than the 0.5 Å that is allowed. The largest such move is Bi's 0.51 Å, so the supercell may be too small for it, or the crystal unstable. So the numbers below are only as calculated, and none counts as a value.", "Its heat of solution on Bi3 is −2.29 eV, counted from double hcp La (space group P6_3/mmc), so dissolving it gives off heat. That is for the growth of the host that favours the solute most, with a chemical potential, counted from the element at 0 K, of 0.00 eV for Bi, in equilibrium with elemental Bi. The heat would be −2.27 eV on Bi1, −2.14 eV on Bi2 and −0.20 eV on Ni, in the growth that favours each. At saturation the heat on Bi3 is 0.37 eV, with chemical potentials, counted from the elements at 0 K, of −2.66 eV for La and 0.00 eV for Bi, in equilibrium with elemental Bi and solid LaBi₂ from our own calculations. That heat depends on how stable solid LaBi₂ really is, for which only a predicted structure was used. The higher the heat at saturation, the less dissolves.", "With the La on Bi3, relaxing moves the nearest atoms: 3 Ni by 0.01 Å inwards on average. The La ends 0.62 Å off the site, and as nearest neighbours has 3 Ni at 3.14 to 3.25 Å and 9 Bi at 3.38 to 3.66 Å. By the cell's stress and the host's bulk modulus, each atom of La would swell the crystal by 1.5 Å³, or 6% of a mean atom's volume. This state has no moments, and no run started with one on the solute.", "On Bi1 the La would change the volume by +1.4 Å³, ends 0.54 Å off the site, and has 3 Ni at 3.08 to 3.16 Å and 9 Bi at 3.35 to 3.54 Å. On Bi2 it would change the volume by +1.2 Å³, and has 1 Ni at 3.08 Å and 9 Bi at 3.41 to 3.65 Å.", "With the La on Ni, a check fails. Of the 25 atoms over 5.2 Å away, it moves 2 by more than the 0.5 Å that is allowed. The largest such move is Bi's 0.85 Å, so the supercell may be too small for it, or the crystal unstable. That bears only on a much dearer site's figure.", "No site between the atoms was calculated. Each cell was relaxed again after the La had been pushed 0.3 Å off its place, so that no symmetry could hold it. That gained no more than 0.02 eV. A lower form may still have been missed. Zero-point motion and the entropy of vibrations are left out."]}, "run_times": {"this_property": ["Choice of a supercell: 3 s on 16 vCPUs (AMD EPYC).", "r²SCAN+rVV10 single point (16 atoms, 360 k-points): 61 s on 16 vCPUs (AMD EPYC).", "r²SCAN+rVV10 single point, 14 runs: from 75 s (16 atoms, 360 k-points) to 8.2 min (48 atoms, 120 k-points) on 16 vCPUs, summing to 44 min.", "r²SCAN+rVV10 relaxation in a fixed cell, 12 runs (48 atoms, 18 k-points): from 70 s (7 steps) to 3.8 min (16 steps) on 16 vCPUs, summing to 24 min.", "Together these used 19 vCPU-hours.", "Its runs, timed or not, include those on the perfect crystal, but not any shared ones behind its elements' energies and its competing phases."]}}